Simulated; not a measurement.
{"formula": "Li5NbO5", "space_group": "C2/m", "property": "thermal expansion", "method": {"name": "harmonic phonons by finite displacements in r²SCAN", "program": "Our DFT code for the forces and phonopy 4.13 for the interpolation, with our own scripts for the force constants and sums", "known_error": "In our tests of r²SCAN, 11 of 136 crystals with a measured structure had an imaginary mode, and in 7 crystals whose lowest mode was at 20i to 73i cm⁻¹, VASP's lay within 9 cm⁻¹ of it."}, "notes": ["Wavevectors q are in the reciprocal axes of the conventional cell.", "The remaining notes are on the crystal's structure and ground state.", "In a wide-gap oxide of Ti, V, Nb, Ta, Mo or W, the gap in r²SCAN is typically 0 to 15% below the measured edge of absorption, by our tests."], "caution": "The crystal's structure or ground state is in some doubt; see the notes after the results.", "structure": {"cell": {"a": 9.673, "b": 4.01, "c": 5.788, "beta": 108.77}, "sites": [["Li", "2a", 0, 0, 0], ["Li", "4i", 0.2875, 0, 0.1555], ["Li", "4i", 0.3091, 0, 0.6384], ["Nb", "2c", 0, 0, 0.5], ["O", "2d", 0, 0.5, 0.5], ["O", "4i", 0.1462, 0, 0.3263], ["O", "4i", 0.1576, 0, 0.8179]], "relaxed_in": "r²SCAN", "starting_structure": "a calculated one from the Materials Project"}, "values": {"mean_linear_expansion_at_300_K_1e-6_per_K": null}, "ground_state": {"method": "r²SCAN", "program": "our DFT code", "energy_above_hull_meV_per_atom": 10, "magnetic_order": "none"}, "notes_on_the_results": {"notes": ["No expansion was calculated, since the quasi-harmonic approximation needs every phonon to be real.", "There are imaginary modes at 3 of the 14 wavevectors that were calculated. The lowest calculated mode is 19i cm⁻¹ at the zone-boundary point q = (1, 0, 0). It has 99% of its kinetic energy on Nb, and moves the atoms mostly along b. Nb moves furthest. So the crystal would probably distort at 0 K, unless zero-point motion prevents it. Heat can make such a structure stable, which harmonic phonons can't show.", "The remaining notes are on the crystal's structure and ground state.", "Learned potentials relaxed some other structures of this formula and put them higher, and DFT didn't calculate them, so one may still be lower."]}, "run_times": {"this_property": ["Our DFT code, r²SCAN single point, 104 runs: from 10 s (11 atoms, 128 k-points) to 29 s (22 atoms, 64 k-points) on 4 vCPUs, summing to 33 min.", "Our DFT code, r²SCAN single point, 109 runs (44 atoms, 32 k-points): 10 to 21 s each on 16 vCPUs (AMD EPYC), summing to 27 min.", "Our DFT code, r²SCAN DFPT permittivity and Born charges with their ground state (11 atoms, 100 k-points, further k-points of its own for the field's response): 11 s on 16 vCPUs (AMD EPYC).", "phonopy, phonon spectrum and thermal properties from given force constants (11 atoms): 19 s on 4 vCPUs (Intel Xeon).", "phonopy, phonon density of states from given force constants (11 atoms): 9 s on 4 vCPUs (Intel Xeon).", "Together these used 9.4 vCPU-hours."]}}